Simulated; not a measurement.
{"formula": "Sc4RuPd", "space_group": "P4/mmm", "property": "orbital make-up of the electronic states", "method": {"name": "r²SCAN, with Löwdin's projections of the states", "program": "our DFT code", "known_error": "In our tests on 61 crystals, our DFT code and VASP agreed within 0.05 eV on a centre and 1 point on a share nine times in ten, but another choice of orbitals often changes a share by 10 to 60% of itself, and typically moves a centre by 0.1 eV, or by 0.3 for an early metal's d and 0.7 for a metal's p."}, "notes": ["Our DFT code projects the states on free atoms' orbitals, made orthogonal by Löwdin's method, and our own script averages over energy, so counts and shares are approximate.", "A shell's centre is the mean energy of the middle 80% of its filled states, over all its element's atoms, and its marks are the means around their 10% and 90% points. Its count includes its share of the bonds, so a formally empty shell has one too.", "Energies are from the Fermi level, and states are counted down to −12 eV, or −17 for Sc 3d. A shell may have gaps between its marks, so its centre is a mean and needn't be a level. Weight in a distant band can pull a mark far out, and the centre too.", "Densities of states are of both spins, and are converged to about 5%, except beside narrow peaks and in dips. Those at the Fermi level are averaged over about 0.1 eV, so beside a steep edge they take in its tail.", "The rest of the states lies in shells that aren't named, such as most elements' outer s, or in no orbital, as between the atoms. Most metals' empty p shells aren't projected on, so their neighbours' counts and shares take in part of that weight.", "The d shell of Sc is wide enough to take in part of the neighbours' states, so its weight in the filled states and at the Fermi level can be too high.", "The remaining notes are on the crystal's structure and ground state.", "r²SCAN can give a metal moments that are too large, or that the real one lacks, and can choose the wrong order."], "caution": "The crystal's structure or ground state is in some doubt; see the notes after the results.", "structure": {"cell": {"a": 3.298, "c": 10.89}, "sites": [["Sc", "2g", 0, 0, 0.3522], ["Sc", "2h", 0.5, 0.5, 0.1375], ["Ru", "1a", 0, 0, 0], ["Pd", "1d", 0.5, 0.5, 0.5]], "relaxed_in": "r²SCAN", "starting_structure": "a calculated one from the Alexandria database"}, "values": {"filled_shells": {"Sc 3d": {"electrons_per_atom": 1.8, "centre_eV": -1.53, "lower_mark_eV": -3.6, "upper_mark_eV": -0.2}, "Ru 4d": {"electrons_per_atom": 7.5, "centre_eV": -2.07, "lower_mark_eV": -3.1, "upper_mark_eV": -1.1}, "Pd 4d": {"electrons_per_atom": 9.3, "centre_eV": -3.76, "lower_mark_eV": -4.4, "upper_mark_eV": -2.8}}, "states_at_the_fermi_level_per_eV_per_atom": 0.8, "mean_states_per_eV_per_atom_in_ranges_from_the_fermi_level": {"−1.5 to 0 eV": 0.82, "−0.3 to 0 eV": 0.86, "0 to 0.3 eV": 0.68, "0 to 1.5 eV": 0.96}, "shares_at_the_fermi_level_percent": {"Sc 3d": 73, "Ru 4d": 6, "Pd 4d": 4, "the rest": 17}, "states_at_the_fermi_level_per_eV_per_atom_of_its_element": {"Sc 3d": 0.87, "Ru 4d": 0.29, "Pd 4d": 0.19}}, "ground_state": {"method": "r²SCAN", "program": "our DFT code", "energy_above_hull_meV_per_atom": 72, "magnetic_order": "antiferromagnetic", "kind_of_order_is_decided_in_this_method": false}, "notes_on_the_results": {"notes": ["Within 1.5 eV of the Fermi level the density of states, per eV and atom and averaged over about 0.1 eV, is highest (1.89) at +1.05 eV. Within 1.5 eV of the Fermi level it is lowest (0.54) at +0.60 eV.", "The remaining notes are on the crystal's structure and ground state.", "The magnetic order is undecided, since the lowest states are too close to rank with confidence."]}, "run_times": {"this_property": ["Our DFT code, r²SCAN single point with density of states (12 atoms, 363 k-points, 1,200-point k-mesh for the density of states, spin-polarised): 32 s on 16 vCPUs (AMD EPYC)."]}}